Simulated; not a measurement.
{"material": "amorphous SiO₂/largely crystalline HfO₂ with an oxide layer of 75% Dy and 25% Nb", "family": "dipole layers between amorphous silica and largely crystalline hafnia", "design": {"dopant": "Dy", "codopant": "Nb", "share": 25}, "added_cations_1e14_per_cm2": {"Dy": 5.44, "Nb": 1.81}, "method": "Learned potentials made this structure. NEP89 quenched the two films, and PET-MAD relaxed them, and then, with every mass set to 25 u, melted the middle of the stack at 5000 K, held it at 3200 K for 4.5 ps, cooled it to 1400 K in 9 ps and then to 100 K, and relaxed it. r²SCAN in our DFT code at 500 eV (PAW, Γ point, dipole correction) then relaxed it for up to 12 steps, towards 0.12 eV/Å. Atoms tagged 0 stayed where the potentials put them, and those tagged 2 moved as one body. The undoped stacks' and crystalline oxides' values were calculated beforehand in our DFT code, with the same PAW files. A threshold shift is the vacuum step of a blank, which is the same stack with a layer of HfO₂, less this stack's. The learned potential is poor for open 4f shells, so it melted Y in place of Dy, and only the DFT relaxation tells the two apart. There Dy is trivalent, with its 4f electrons held in the core, so their levels are left out of the gap.", "check_against_measurements": "This method missed its check: for six elements, differences between mean shifts were 0.32 V off, where 0.25 was allowed and predicting no change gives 0.44. That supports a large change's direction, and not its size. The other quantities are unchecked. Measured with Dy alone, in other stacks: about −0.25 V from a 1 nm cap, of which an unknown share reached the interface (Van Elshocht et al., Journal of Vacuum Science and Technology B 27, 209, 2009). No measured shift was compared for Nb.", "limits": "There is no silicon channel, gate metal or fixed charge, and the layer was put at the interface by hand. The potentials have no explicit long-range electrostatics. PET-MAD's energies favour large dipoles more than r²SCAN's do, so it probably exaggerates differences between layers. The slab's free faces can set its gap. The melt's height is fixed by an assumed volume for each oxide, which the added thickness mostly repeats.", "note": "This is one small glass. Its step scatters from glass to glass by 0.6 to 1.2 V, depending on the layer, so only the mean of many is a prediction. A state's shares are as our DFT code divides it among the atoms, and another division would give other shares.", "caution": "Some of these results are doubtful; see the notes after them.", "zero_of_the_shifts": "The blank only adds HfO₂ to HfO₂, which should shift nothing, yet its vacuum step lies 0.26 ± 0.05 V from that of the stack with no layer, for an unknown cause. So the zero of these shifts is unsure by about that much, and those from the blank were mostly more negative than the measured ones.", "threshold_shift_of_all_cells_V": {"mean": -0.32, "standard_error": 0.066, "cells": 128, "mean_from_the_stack_with_no_layer": -0.056}, "r2SCAN": {"vacuum_step_hafnia_less_silica_eV": -2.808, "slab_gap_eV": 3.669, "highest_filled_state_shares": {"O": 0.95, "Si": 0.0, "Hf": 0.04, "Dy": 0.01, "Nb": 0.0}, "lowest_empty_state_shares": {"O": 0.41, "Si": 0.0, "Hf": 0.59, "Dy": 0.0, "Nb": 0.0}, "threshold_shift_V": 1.128, "largest_force_left_eV_per_angstrom": 0.076, "dopants": {"Dy": {"effective_coordination_number": 5.35, "oxygen_bond_angstrom": 2.262, "share_of_its_oxygens_on_Si": 0.43, "share_of_its_oxygens_on_Hf": 0.48}, "Nb": {"effective_coordination_number": 4.42, "oxygen_bond_angstrom": 1.885, "share_of_its_oxygens_on_Si": 0.67, "share_of_its_oxygens_on_Hf": 0.11}}, "Si_O_Si_bridges": 39, "oxygens_on_one_Si": 18, "O_O_bonds": 0}, "structure_from_the_learned_potentials": {"cell_angstrom": [10.5, 10.5, 30.0], "elements": "O O Si O O Si O Si Si O O O Si O O O O O O O O O O Si O O O O O Si Si O Si Si O O O O Si O O O O Si Si O Si Si Si O O Si Si O Si O O O Si O O O Si O Si O O Si O O O Si O O Hf O O O Hf O Hf O O O O O O Hf O O Hf O O O O O Hf O Hf O Hf O Hf O Hf Hf O Hf Hf Hf O Hf O O Hf O O Hf O Hf O Hf O O O O O O O O Hf Hf O Hf O O O O Hf O Hf O O O O O Dy O O O O O Dy Dy Nb O O Nb O O Dy O O O Dy Dy", "tags": "1011100100000111101111000110011001011110001000101000001011010010000110101212212112111221121111211222112222122221212121221122122111121112222112121111111111111111111111", "positions_angstrom": [[7.344, 1.886, 11.992], [4.267, 9.809, 9.07], [2.736, 1.489, 12.032], [1.101, 1.903, 15.081], [9.978, 0.698, 13.706], [1.011, 0.326, 7.022], [6.202, 9.382, 7.149], [5.964, 7.679, 12.745], [4.406, 6.244, 7.491], [1.91, 1.123, 5.921], [3.037, 5.492, 7.882], [6.726, 3.792, 5.462], [10.164, 8.204, 6.91], [1.25, 6.543, 10.088], [3.823, 4.752, 16.901], [9.872, 3.348, 13.62], [8.717, 4.039, 11.363], [7.624, 4.59, 7.88], [2.487, 9.048, 10.77], [6.831, 7.15, 11.501], [0.596, 4.911, 11.922], [2.722, 1.076, 10.453], [8.337, 10.475, 8.14], [10.288, 6.881, 9.451], [7.386, 8.302, 9.188], [1.876, 4.023, 9.645], [8.347, 9.366, 11.343], [5.408, 3.419, 7.743], [9.9, 5.67, 8.445], [3.42, 5.937, 13.062], [3.292, 8.958, 16.003], [10.489, 1.35, 7.728], [3.357, 1.663, 6.448], [1.719, 5.159, 10.795], [8.288, 2.269, 6.808], [3.125, 5.231, 11.633], [2.509, 7.6, 16.394], [4.116, 2.135, 12.477], [7.932, 8.002, 10.669], [9.252, 4.658, 5.958], [2.946, 2.609, 7.729], [0.332, 9.541, 6.297], [1.369, 2.28, 12.406], [2.288, 4.052, 8.057], [7.985, 3.82, 6.49], [8.599, 2.178, 9.444], [7.804, 2.845, 10.742], [4.647, 9.438, 7.529], [2.783, 10.182, 9.623], [0.233, 6.815, 6.275], [1.908, 10.267, 8.247], [6.268, 4.406, 8.733], [8.918, 1.454, 8.046], [4.84, 5.424, 6.125], [0.362, 2.067, 13.673], [10.433, 8.205, 8.524], [4.952, 6.466, 13.165], [6.507, 3.673, 10.143], [7.622, 9.087, 7.803], [9.208, 6.998, 10.608], [4.16, 0.255, 6.676], [5.475, 5.844, 8.7], [9.673, 4.542, 12.552], [4.175, 7.852, 7.282], [10.364, 5.351, 6.913], [8.543, 8.26, 6.75], [1.026, 4.237, 7.056], [4.182, 4.174, 15.4], [1.264, 3.971, 17.088], [4.233, 2.712, 5.532], [4.969, 8.86, 12.107], [5.255, 3.833, 6.147], [6.154, 3.404, 18.484], [6.679, 0.769, 24.478], [7.139, 2.763, 20.122], [6.682, 4.269, 24.488], [1.428, 0.767, 24.479], [8.06, 4.582, 20.578], [2.724, 9.51, 24.11], [8.905, 5.189, 18.159], [6.581, 5.989, 20.468], [9.449, 2.517, 22.719], [4.655, 0.967, 20.962], [3.292, 6.104, 18.955], [4.635, 8.883, 16.97], [9.121, 7.769, 24.531], [6.727, 6.016, 22.526], [4.322, 4.254, 18.971], [5.491, 4.233, 20.815], [6.724, 9.519, 22.521], [1.909, 5.84, 20.505], [0.371, 9.647, 18.168], [9.313, 9.681, 20.127], [5.49, 7.743, 20.848], [6.728, 2.525, 22.524], [0.797, 6.192, 18.79], [1.836, 5.898, 17.118], [1.476, 6.013, 22.526], [2.726, 2.513, 24.112], [6.68, 7.77, 24.48], [7.345, 9.277, 20.432], [8.124, 7.291, 20.328], [7.976, 9.516, 24.105], [4.196, 9.512, 22.719], [0.062, 0.767, 23.005], [7.976, 2.515, 24.109], [7.718, 6.936, 16.091], [7.976, 6.016, 24.112], [2.725, 6.011, 24.114], [0.061, 7.766, 23.006], [3.869, 7.763, 24.536], [2.981, 1.953, 20.74], [3.874, 4.261, 24.538], [6.4, 8.962, 18.739], [5.31, 7.763, 23.009], [0.406, 7.505, 20.866], [4.198, 6.013, 22.726], [9.229, 0.515, 18.593], [1.428, 7.763, 24.482], [0.065, 4.266, 23.009], [2.947, 4.101, 20.59], [1.059, 9.314, 19.958], [9.121, 0.763, 24.53], [9.448, 9.517, 22.713], [5.754, 6.094, 18.624], [3.869, 0.758, 24.532], [1.478, 2.523, 22.525], [3.831, 8.961, 14.492], [0.292, 4.62, 20.838], [1.396, 0.744, 20.484], [4.612, 7.963, 18.861], [5.315, 4.265, 23.013], [2.92, 8.646, 19.629], [9.8, 3.477, 17.397], [0.104, 1.556, 17.436], [4.201, 2.516, 22.725], [1.474, 9.514, 22.522], [9.124, 4.264, 24.532], [5.31, 0.763, 23.006], [8.848, 2.548, 18.994], [9.536, 5.9, 19.893], [1.432, 4.266, 24.487], [7.376, 0.76, 19.964], [9.449, 6.016, 22.722], [2.399, 7.226, 13.067], [2.482, 0.103, 12.926], [8.083, 10.415, 13.077], [6.884, 8.332, 13.894], [9.544, 8.707, 14.73], [3.95, 2.58, 15.375], [3.413, 2.422, 18.788], [8.458, 10.321, 16.942], [5.749, 2.258, 13.792], [6.997, 4.915, 16.856], [3.17, 8.91, 12.594], [3.193, 5.002, 14.379], [2.375, 10.263, 16.285], [9.218, 6.916, 14.972], [6.579, 0.477, 14.645], [8.437, 3.562, 16.089], [0.124, 10.376, 15.849], [0.132, 6.255, 15.942], [9.082, 5.812, 13.416], [5.754, 4.309, 15.048], [6.735, 9.261, 16.047], [2.39, 1.973, 16.813]]}, "structure_after_r2SCAN": {"cell_angstrom": [10.5, 10.5, 30.0], "elements": "O O Si O O Si O Si Si O O O Si O O O O O O O O O O Si O O O O O Si Si O Si Si O O O O Si O O O O Si Si O Si Si Si O O Si Si O Si O O O Si O O O Si O Si O O Si O O O Si O O Hf O O O Hf O Hf O O O O O O Hf O O Hf O O O O O Hf O Hf O Hf O Hf O Hf Hf O Hf Hf Hf O Hf O O Hf O O Hf O Hf O Hf O O O O O O O O Hf Hf O Hf O O O O Hf O Hf O O O O O Dy O O O O O Dy Dy Nb O O Nb O O Dy O O O Dy Dy", "tags": "1011100100000111101111000110011001011110001000101000001011010010000110101212212112111221121111211222112222122221212121221122122111121112222112121111111111111111111111", "positions_angstrom": [[7.34, 1.938, 11.962], [4.267, 9.809, 9.07], [2.72, 1.574, 11.956], [1.072, 1.992, 14.921], [9.919, 0.839, 13.548], [1.011, 0.326, 7.022], [6.202, 9.382, 7.149], [5.927, 7.8, 12.669], [4.406, 6.244, 7.491], [1.91, 1.123, 5.921], [3.037, 5.492, 7.882], [6.726, 3.792, 5.462], [10.164, 8.204, 6.91], [1.27, 6.58, 10.042], [3.767, 4.898, 16.752], [9.868, 3.488, 13.569], [8.728, 4.086, 11.3], [7.624, 4.59, 7.88], [2.464, 9.094, 10.734], [6.804, 7.177, 11.481], [0.597, 5.006, 11.893], [2.753, 1.124, 10.393], [8.337, 10.475, 8.14], [10.288, 6.881, 9.451], [7.386, 8.302, 9.188], [1.871, 4.029, 9.646], [8.361, 9.36, 11.334], [5.408, 3.419, 7.743], [9.9, 5.67, 8.445], [3.348, 6.08, 12.989], [3.244, 9.122, 15.88], [10.489, 1.35, 7.728], [3.357, 1.663, 6.448], [1.719, 5.201, 10.753], [8.288, 2.269, 6.808], [3.124, 5.332, 11.578], [2.498, 7.745, 16.265], [4.087, 2.239, 12.412], [7.938, 8.001, 10.659], [9.252, 4.658, 5.958], [2.946, 2.609, 7.729], [0.332, 9.541, 6.297], [1.342, 2.377, 12.268], [2.288, 4.052, 8.057], [7.985, 3.82, 6.49], [8.599, 2.178, 9.444], [7.811, 2.883, 10.71], [4.647, 9.438, 7.529], [2.791, 10.216, 9.596], [0.233, 6.815, 6.275], [1.908, 10.267, 8.247], [6.268, 4.406, 8.733], [8.918, 1.454, 8.046], [4.84, 5.424, 6.125], [0.326, 2.184, 13.526], [10.433, 8.205, 8.524], [4.865, 6.644, 13.121], [6.495, 3.685, 10.144], [7.622, 9.087, 7.803], [9.206, 6.988, 10.609], [4.16, 0.255, 6.676], [5.475, 5.844, 8.7], [9.652, 4.659, 12.479], [4.175, 7.852, 7.282], [10.364, 5.351, 6.913], [8.543, 8.26, 6.75], [1.026, 4.237, 7.056], [4.118, 4.3, 15.262], [1.183, 4.113, 16.868], [4.233, 2.712, 5.532], [4.986, 9.006, 12.013], [5.255, 3.833, 6.147], [6.081, 3.572, 18.291], [6.588, 0.953, 24.267], [7.075, 2.946, 19.906], [6.591, 4.452, 24.277], [1.337, 0.95, 24.267], [7.996, 4.769, 20.355], [2.633, 9.693, 23.898], [8.854, 5.341, 17.935], [6.517, 6.171, 20.26], [9.358, 2.7, 22.508], [4.536, 1.136, 20.765], [3.249, 6.276, 18.783], [4.552, 9.106, 16.883], [9.03, 7.952, 24.319], [6.636, 6.199, 22.315], [4.245, 4.419, 18.79], [5.421, 4.423, 20.619], [6.633, 9.702, 22.31], [1.844, 6.051, 20.297], [0.314, 9.814, 17.98], [9.255, 9.863, 19.946], [5.405, 7.911, 20.652], [6.637, 2.709, 22.313], [0.746, 6.346, 18.58], [1.76, 6.035, 16.895], [1.385, 6.196, 22.315], [2.635, 2.696, 23.901], [6.589, 7.954, 24.268], [7.277, 9.452, 20.226], [8.059, 7.468, 20.113], [7.884, 9.699, 23.894], [4.105, 9.695, 22.508], [-0.029, 0.95, 22.794], [7.886, 2.698, 23.898], [7.672, 7.091, 15.964], [7.885, 6.199, 23.9], [2.634, 6.194, 23.903], [-0.03, 7.949, 22.794], [3.778, 7.946, 24.325], [2.877, 2.148, 20.542], [3.783, 4.445, 24.327], [6.343, 9.113, 18.555], [5.219, 7.947, 22.797], [0.312, 7.672, 20.66], [4.108, 6.197, 22.514], [9.162, 0.685, 18.401], [1.337, 7.946, 24.27], [-0.026, 4.45, 22.798], [2.866, 4.294, 20.408], [0.961, 9.489, 19.773], [9.03, 0.947, 24.318], [9.356, 9.7, 22.502], [5.696, 6.273, 18.425], [3.778, 0.941, 24.321], [1.388, 2.706, 22.314], [3.873, 9.095, 14.411], [0.217, 4.816, 20.639], [1.3, 0.93, 20.281], [4.512, 8.11, 18.697], [5.224, 4.449, 22.801], [2.807, 8.746, 19.5], [9.714, 3.625, 17.174], [0.032, 1.713, 17.252], [4.11, 2.699, 22.514], [1.383, 9.697, 22.311], [9.033, 4.448, 24.321], [5.219, 0.947, 22.795], [8.775, 2.72, 18.794], [9.473, 6.078, 19.665], [1.34, 4.449, 24.276], [7.302, 0.939, 19.786], [9.358, 6.199, 22.511], [2.33, 7.364, 13.012], [2.456, 0.195, 12.858], [8.034, 10.494, 13.002], [6.853, 8.437, 13.824], [9.477, 8.88, 14.547], [3.906, 2.708, 15.265], [3.338, 2.597, 18.616], [8.403, 10.463, 16.767], [5.746, 2.389, 13.692], [6.916, 5.084, 16.679], [3.177, 9.015, 12.523], [3.092, 5.136, 14.294], [2.299, 10.401, 16.136], [9.134, 7.097, 14.805], [6.508, 0.6, 14.549], [8.308, 3.672, 15.912], [0.066, 10.526, 15.677], [0.076, 6.45, 15.75], [9.016, 5.932, 13.301], [5.68, 4.458, 14.884], [6.64, 9.412, 15.935], [2.321, 2.106, 16.659]]}, "notes_on_the_results": {"known_limit": "Where our DFT code holds a lanthanide's 4f shell in the core, it uses pslibrary's PAW files with an added f projector. That projector was set by agreement with VASP, so a repeat in VASP isn't wholly independent. "}, "run_times": ["melt and quench of 2 cells with the learned potential PET-MAD, 64 runs (166 atoms): 2,020 to 5,031 s each on 4 vCPUs (AMD EPYC, Intel Xeon).", "r²SCAN relaxation in our DFT code, 128 runs (166 atoms): 117 to 952 s each on 16 vCPUs (AMD EPYC, Intel Xeon).", "HSE06 single point in our DFT code, 4 runs (166 atoms): 514 to 1,185 s each on 16 vCPUs (AMD EPYC, Intel Xeon)."]}